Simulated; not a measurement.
{"formula": "Ni2Rh2GeSi", "space_group": "P4mm", "property": "orbital make-up of the electronic states", "method": {"name": "r²SCAN, with Löwdin's projections of the states", "program": "our DFT code", "known_error": "In our tests on 61 crystals, our DFT code and VASP agreed within 0.05 eV on a centre and 1 point on a share nine times in ten, but another choice of orbitals often changes a share by 10 to 60% of itself, and typically moves a centre by 0.1 eV, or by 0.3 for an early metal's d and 0.7 for a metal's p."}, "notes": ["Our DFT code projects the states on free atoms' orbitals, made orthogonal by Löwdin's method, and our own script averages over energy, so counts and shares are approximate.", "A shell's centre is the mean energy of the middle 80% of its filled states, over all its element's atoms, and its marks are the means around their 10% and 90% points. Its count includes its share of the bonds, so a formally empty shell has one too.", "Energies are from the Fermi level, and states are counted down to −12 eV, or −17 for Ge 4s, Ge 4p and Si 3p. A shell may have gaps between its marks, so its centre is a mean and needn't be a level. Weight in a distant band can pull a mark far out, and the centre too.", "Densities of states are of both spins, and are converged to about 5%, except beside narrow peaks and in dips. Those at the Fermi level are averaged over about 0.1 eV, so beside a steep edge they take in its tail.", "The rest of the states lies in shells that aren't named, such as most elements' outer s, or in no orbital, as between the atoms. Most metals' empty p shells aren't projected on, so their neighbours' counts and shares take in part of that weight."], "caution": "The crystal's structure or ground state is in some doubt; see the notes after the results.", "structure": {"cell": {"a": 3.495, "c": 6.142}, "sites": [["Ni", "2c", 0.5, 0, 0], ["Rh", "1a", 0, 0, 0.3405], ["Rh", "1b", 0.5, 0.5, 0.6279], ["Ge", "1a", 0, 0, 0.7366], ["Si", "1b", 0.5, 0.5, 0.2475]], "relaxed_in": "r²SCAN", "starting_structure": "a calculated one from the Open Quantum Materials Database"}, "values": {"filled_shells": {"Ni 3d": {"electrons_per_atom": 8.9, "centre_eV": -2.03, "lower_mark_eV": -4.1, "upper_mark_eV": -0.6}, "Rh 4d": {"electrons_per_atom": 8.5, "centre_eV": -2.44, "lower_mark_eV": -5.0, "upper_mark_eV": -0.5}, "Ge 4s": {"electrons_per_atom": 1.4, "centre_eV": -9.77, "lower_mark_eV": -11.2, "upper_mark_eV": -5.5}, "Ge 4p": {"electrons_per_atom": 2.9, "centre_eV": -4.33, "lower_mark_eV": -6.4, "upper_mark_eV": -1.6}, "Si 3p": {"electrons_per_atom": 2.8, "centre_eV": -4.49, "lower_mark_eV": -6.4, "upper_mark_eV": -1.8}}, "states_at_the_fermi_level_per_eV_per_atom": 0.71, "mean_states_per_eV_per_atom_in_ranges_from_the_fermi_level": {"−1.5 to 0 eV": 1.54, "−0.3 to 0 eV": 0.86, "0 to 0.3 eV": 0.51, "0 to 1.5 eV": 0.24}, "shares_at_the_fermi_level_percent": {"Rh 4d": 41, "Ni 3d": 40, "Ge 4p": 5, "Si 3p": 5, "Ge 4s": 2, "the rest": 7}, "states_at_the_fermi_level_per_eV_per_atom_of_its_element": {"Ni 3d": 0.84, "Rh 4d": 0.88, "Ge 4s": 0.072, "Ge 4p": 0.23, "Si 3p": 0.21}}, "ground_state": {"method": "r²SCAN", "program": "our DFT code", "energy_above_hull_meV_per_atom": 34, "magnetic_order": "none"}, "notes_on_the_results": {"notes": ["Within 1.5 eV of the Fermi level the density of states, per eV and atom and averaged over about 0.1 eV, is highest (2.16) at the lower end of that range. Within 1.5 eV of the Fermi level it is lowest (0.10) at +1.00 eV.", "The remaining notes are on the crystal's structure and ground state.", "Another structure of this formula, one built by analogy with a form of Mn₂Ni₂GeSi, in space group Pmc2_1, lies 32 meV per atom below the crystal."]}, "run_times": {"this_property": ["Our DFT code, r²SCAN single point with density of states (6 atoms, 600 k-points, 3,971-point k-mesh for the density of states): 75 s on 4 vCPUs (Intel Xeon)."]}}